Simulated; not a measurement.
{"formula": "MgTi2O4", "space_group": "P1", "property": "magnetic ground state among collinear orders", "method": {"name": "r²SCAN+U (U = 1.4 eV on Ti)", "program": "dft", "known_error": "On oxides and halides with a U in our tests, it told rightly whether a magnet has a net moment or is an antiferromagnet in 158 of 184, missed measured ordered moments by 0.3 μB on average, and gave an order to 10 of 11 that really have none. Its competing phases and elements may have used any of our builds. Put on one zero, their energies agreed within 0.13 meV per atom in nine of ten, but about one magnetic run in fifty ended in another state."}, "notes": ["The moments are spins alone, and a site's is that within a sphere whose radius is about 0.4 of its atom's shortest bond.", "A label such as Ti2 counts that element's sites, in the structure's order.", "A U can give moments to a compound with one d electron that really has none, as it does the metal SrVO₃, and VO₂, whose ions really pair.", "With a U, an order of the d orbitals can distort a crystal far more than it really does."], "caution": "Some of these results are doubtful; see the notes after them.", "structure": {"cell": {"a": 5.959, "b": 6.074, "c": 19.993, "alpha": 98.55, "beta": 90.08, "gamma": 119.37}, "sites": [["Mg", "1a", 0, 0, 0], ["Mg", "1a", 0.0271, 0.0542, 0.5955], ["Mg", "1a", 0.1233, 0.247, 0.8748], ["Mg", "1a", 0.2463, 0.4889, 0.749], ["Mg", "1a", 0.2833, 0.5637, 0.3425], ["Mg", "1a", 0.4888, 0.9842, 0.4996], ["Mg", "1a", 0.7566, 0.5104, 0.2497], ["Mg", "1a", 0.878, 0.7536, 0.1252], ["Ti", "1a", 0.0003, 0.4965, 0.0003], ["Ti", "1a", 0.2244, 0.4469, 0.1602], ["Ti", "1a", 0.2584, 0.9951, 0.749], ["Ti", "1a", 0.2621, 0.0119, 0.2507], ["Ti", "1a", 0.3739, 0.7413, 0.623], ["Ti", "1a", 0.4675, 0.9365, 0.9079], ["Ti", "1a", 0.4874, 0.4935, 0.4987], ["Ti", "1a", 0.4971, 0.4966, 0.0009], ["Ti", "1a", 0.5289, 0.0573, 0.0924], ["Ti", "1a", 0.6268, 0.2531, 0.3742], ["Ti", "1a", 0.7205, 0.4378, 0.6515], ["Ti", "1a", 0.7365, 0.9933, 0.7482], ["Ti", "1a", 0.7532, 0.0133, 0.2502], ["Ti", "1a", 0.7793, 0.5586, 0.8422], ["Ti", "1a", 0.9676, 0.9397, 0.4056], ["Ti", "1a", 0.995, 0.4978, 0.499], ["O", "1a", 0.0585, 0.1136, 0.1854], ["O", "1a", 0.0608, 0.122, 0.697], ["O", "1a", 0.0728, 0.6624, 0.1918], ["O", "1a", 0.0859, 0.6346, 0.6877], ["O", "1a", 0.1644, 0.8455, 0.0561], ["O", "1a", 0.1763, 0.838, 0.5577], ["O", "1a", 0.1832, 0.3657, 0.0594], ["O", "1a", 0.1881, 0.382, 0.5605], ["O", "1a", 0.3026, 0.6043, 0.937], ["O", "1a", 0.3144, 0.1203, 0.4371], ["O", "1a", 0.3165, 0.1505, 0.9422], ["O", "1a", 0.3155, 0.616, 0.4428], ["O", "1a", 0.4313, 0.3659, 0.8125], ["O", "1a", 0.4321, 0.8603, 0.8087], ["O", "1a", 0.4432, 0.3554, 0.308], ["O", "1a", 0.4486, 0.8918, 0.3099], ["O", "1a", 0.5563, 0.1117, 0.6825], ["O", "1a", 0.5582, 0.6317, 0.6903], ["O", "1a", 0.5733, 0.1455, 0.1901], ["O", "1a", 0.5924, 0.6629, 0.1918], ["O", "1a", 0.655, 0.8472, 0.5619], ["O", "1a", 0.6645, 0.3534, 0.5521], ["O", "1a", 0.682, 0.8454, 0.0561], ["O", "1a", 0.6971, 0.3916, 0.0634], ["O", "1a", 0.8064, 0.1292, 0.4387], ["O", "1a", 0.811, 0.6309, 0.4363], ["O", "1a", 0.8136, 0.6268, 0.9371], ["O", "1a", 0.8336, 0.1507, 0.942], ["O", "1a", 0.9171, 0.3557, 0.3074], ["O", "1a", 0.9353, 0.3676, 0.8119], ["O", "1a", 0.9379, 0.8748, 0.815], ["O", "1a", 0.9393, 0.8772, 0.3115]], "relaxed_in": "r²SCAN+U (U = 1.4 eV on Ti)", "starting_structure": "a calculated one from the Materials Project"}, "values": {"magnetic_order": "ferrimagnetic", "kind_of_order_is_decided_in_this_method": false, "net_moment_μB_per_formula_unit": 0.5, "magnetisation_T": 0.075, "site_moments_μB": {"Ti2": -0.66, "Ti5": -0.63, "Ti6": 0.7, "Ti9": -0.67, "Ti10": 0.96, "Ti11": 0.71, "Ti14": 0.11, "Ti15": 0.15, "Ti13": -0.62, "Ti4": 0.64, "Ti1": 0.63, "Ti8": -0.64, "Ti16": 0.75, "Ti7": -0.58, "Ti3": 0.96, "Ti12": 0.91}, "list_of_orders": [{"order": "spins opposed in none of the Ti12–Ti3 pairs at 2.86 Å, none of the Ti13–Ti4 pairs at 2.92 Å, all of the Ti16–Ti7 pairs at 2.95 Å, none of the Ti1–Ti8 pairs at 2.95 Å, none of the Ti5–Ti7 pairs at 2.96 Å and none of the Ti11–Ti16 pairs at 3.44 Å", "energy_meV_per_magnetic_atom": 0}, {"order": "spins opposed in none of the Ti12–Ti3 pairs at 2.86 Å, none of the Ti13–Ti4 pairs at 2.92 Å, all of the Ti16–Ti7 pairs at 2.95 Å, none of the Ti1–Ti8 pairs at 2.95 Å, none of the Ti5–Ti7 pairs at 2.96 Å and all of the Ti11–Ti16 pairs at 3.44 Å", "energy_meV_per_magnetic_atom": 2.2}, {"order": "spins opposed in none of the Ti12–Ti3 pairs at 2.86 Å, all of the Ti13–Ti4 pairs at 2.92 Å, all of the Ti16–Ti7 pairs at 2.95 Å, none of the Ti1–Ti8 pairs at 2.95 Å, none of the Ti5–Ti7 pairs at 2.96 Å and all of the Ti11–Ti16 pairs at 3.44 Å", "energy_meV_per_magnetic_atom": 2.7}, {"order": "the ground state's order (spins opposed in none of the Ti12–Ti3 pairs at 2.86 Å, all of the Ti13–Ti4 pairs at 2.92 Å, all of the Ti16–Ti7 pairs at 2.95 Å, all of the Ti1–Ti8 pairs at 2.95 Å, none of the Ti5–Ti7 pairs at 2.96 Å and none of the Ti11–Ti16 pairs at 3.44 Å)", "energy_meV_per_magnetic_atom": 4.9}, {"order": "spins opposed in all of the Ti12–Ti3 pairs at 2.86 Å, none of the Ti13–Ti4 pairs at 2.92 Å, all of the Ti16–Ti7 pairs at 2.95 Å, all of the Ti1–Ti8 pairs at 2.95 Å, all of the Ti5–Ti7 pairs at 2.96 Å and none of the Ti11–Ti16 pairs at 3.44 Å", "energy_meV_per_magnetic_atom": 14.9}]}, "ground_state": {"method": "r²SCAN+U", "program": "dft", "energy_above_hull_meV_per_atom": 57}, "notes_on_the_results": {"notes": ["By their coarse meshes of k-points, the list's energies can be several meV off.", "The crystal's relaxation began in space group Cm with 56 atoms in the primitive cell, and didn't keep that symmetry.", "The crystal lies 57 meV per atom above another structure of this formula, one from the Materials Project in space group P4_1.", "The magnetic order is undecided, since the lowest states are too close to rank with confidence. One of them has a net moment of 1.0 μB per formula unit, and the values are for another. Spins are parallel out to 2.85 Å, and opposed in all of the Ti13–Ti4 pairs at 2.92 Å and in all of the Ti16–Ti7 pairs at 2.95 Å. That leaves out the Ti atoms with smaller moments.", "This is the lowest state found from 54 collinear starts. The list's distances and energies, per magnetic atom, are from rougher runs with fewer k-points, on the structure relaxed from parallel spins. With the two compared states relaxed and with the full k-points, this state lies 8.4 meV per magnetic atom below the state that parallel spins led to. The order that is lowest in the list ends 8.4 meV per magnetic atom above this one. Some spins of a parallel start turned over by themselves, so there is no relaxed parallel state to compare with. The list leaves out further states, from +3.2 up. The atoms that count as magnetic here are 7/8 of the Ti.", "This order ends lower than in the list, after a relaxation that shifts atoms by up to 0.09 Å.", "The electrons with a U may settle in several states, and this is the lowest that a search found in this cell. The orbitals with a U have less symmetry than the starting structure, and the atoms were free to follow."]}}